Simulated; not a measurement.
{"formula": "Y2Zr2N3", "space_group": "C2/m", "property": "barrier to an atom's migration", "of": {"atom": "N", "mechanism": "vacancy", "path": "the easiest"}, "method": {"name": "r²SCAN in a supercell, on paths from nudged elastic bands in the learned potential PET-MAD", "program": "The DFT code, with UPET 0.3.1 and ASE 3.30 for the paths"}, "notes": ["The barrier is the least energy, above the lowest form of one isolated vacancy, at which the hops that were found join into an endless path. The energy to make the vacancy, its binding to other defects, and zero-point motion are left out.", "The supercell has 56 atoms and repeats every 8.9 Å, with the crystal's lattice held. The vacancy is neutral, since the crystal is a metal.", "The potential's own values and the size corrections come from structures that the learned potential PET-MAD relaxed and DFT didn't. The potential was trained on r²SCAN.", "Each energy has its own size correction, for the strain between the defect and its periodic copies, which the potential finds in a cell of 280 atoms.", "An element's sites are numbered in the order in which the structure lists them.", "Fixed settings of the search for hops, unless a run says otherwise: BFGS relaxes the defect's forms to 0.015 eV/Å or for 150 steps, whichever comes first. A band starts with 5 to 9 images between its ends, and has springs of 1 eV/Å² and the improved tangent. FIRE moves it to 0.3 eV/Å or for 25 steps, and then, with its top image climbing and looser limits for the others, to 0.04 eV/Å or for 80 steps. A band that passes a resting place is split there. A top image that hasn't settled is then moved on its own, by BFGS. A hop is given up if its ends relax to other places, if over 0.12 eV/Å is left on its top image, or if an atom jumps over 2.2 Å between images. In a larger cell BFGS relaxes each form and saddle to 0.01 eV/Å or for 110 steps, with a saddle kept from moving along its band. Any band still running 120 minutes into the search is stopped, and so is any relaxation at 180 minutes.", "Fixed settings of DFT's correction of a hop: it takes up to 10 quasi-Newton steps, which start from the potential's force constants and move no atom over 0.2 Å. They end once the next is predicted to change the energy by under 0.02 eV, or 0.06 after the last that is allowed, and that change is added. A saddle whose first forces reach 0.15 eV/Å (rms) is also tested by a step off it."], "caution": "Some of these results are doubtful; see the notes after them.", "structure": {"cell": {"a": 11.471, "b": 3.399, "c": 5.756, "beta": 105.05}, "sites": [["Y", "4i", 0.3799, 0, 0.1436], ["Zr", "4i", 0.1407, 0, 0.3518], ["N", "2a", 0, 0, 0], ["N", "4i", 0.2511, 0, 0.7419]], "relaxed_in": "r²SCAN", "starting_structure": "a calculated one from the Alexandria database"}, "values": {"barrier_eV": 2.88, "path_crosses_the_crystal": "along b", "hops_calculated_in_DFT": [{"between": "N2 and N2", "length_Å": 3.4, "direction": "along b", "saddle_above_the_lowest_form_eV": 2.88}, {"between": "N2 and N2", "length_Å": 3.26, "direction": "along ⟨011⟩", "saddle_above_the_lowest_form_eV": 3.04}, {"between": "N2 and N1", "length_Å": 3.32, "direction": "along ⟨121⟩", "saddle_above_the_lowest_form_eV": 3.19}], "neighbours_of_the_moving_atom": {"at_the_limiting_saddle": "2 Zr at 2.00 to 2.07 Å and 1 Y at 2.11 Å", "nearest_other_atom_there": "Zr at 2.50 Å", "nearest_Zr_there_had_they_not_moved": "1.73 to 2.17 Å", "nearest_Zr_when_it_is_on_its_lattice_site": "3 at 2.26 Å"}, "size_correction_in_the_barrier_eV": 0.1, "by_the_learned_potential_alone": {"barrier_eV": 2.71, "energies_along_the_limiting_hop_without_size_correction_eV": [0.0, 0.53, 1.96, 2.6, 2.55, 2.62, 2.04, 0.57, 0.0], "limiting_hop_bows_by_Å": 0.7}}, "ground_state": {"method": "r²SCAN", "program": "dft", "energy_above_hull_meV_per_atom": 43, "magnetic_order": "none"}, "notes_on_the_results": {"notes": ["As the potential relaxes it, without DFT, the vacancy is lowest at N2. It is 0.28 eV higher at N1.", "In the potential, and before any correction for the cell's size, the limiting hop has a resting place on the way, 0.07 eV below the saddle.", "On the potential's vacancy and saddle, r²SCAN found forces of 0.20 eV/Å (rms). Relaxing them in r²SCAN moved atoms by up to 0.13 Å. That took 1 step for the vacancy and 2 steps for the saddle.", "By the potential alone, on structures that it relaxed and with its size corrections, joining hops into one network in the (2 0 −1) plane takes 0.23 eV more than its own easiest path.", "Joining hops into one network in all three directions takes 3.19 eV, by a calculation that rests partly on structures which only the potential relaxed.", "To the potential this lattice is squeezed, with a mean pressure of 2.9 GPa, which can shift its own values.", "In the supercell the potential has 2.62 eV for the saddle that limits its own easiest path, and on the same structures, with no atom moved, a second potential, PET-OMat, has 2.68 eV.", "The search follows a limited number of forms and hops, and can miss a lower path. Of 8 candidate hops, 7 were followed to a saddle."]}, "run_times": {"this_property": ["The learned potential PET-MAD, relaxations and nudged elastic bands for a vacancy's hops (55 atoms, at least 7 paths, minima and saddles relaxed again with 279 atoms): 6.8 min on 16 vCPUs (AMD EPYC).", "The learned potential PET-MAD, finite-difference Hessian to precondition DFT's steps, 4 runs (55 atoms): 33 to 62 s each on 4 vCPUs, summing to 3.0 min.", "r²SCAN single point, 12 runs (55 atoms, 63 k-points): 63 s to 3.1 min each on 16 vCPUs, summing to 25 min.", "Together these used 8.8 vCPU-hours."]}}